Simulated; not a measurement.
{"property": "adsorption energy beyond DFT", "adsorbate": "O", "adsorbate_name": "oxygen atom", "adsorbate_formula": "O", "surface": "α-quartz SiO₂(0001) with 9.7 geminal silanols per nm²", "series": ["Adsorption of single atoms on α-quartz SiO₂(0001) with 9.7 geminal silanols per nm², changing the element", "Adsorption of OHx on α-quartz SiO₂(0001) with 9.7 geminal silanols per nm², changing the number of H", "Adsorption of O on hydroxylated SiO₂, changing its form and face", "Adsorption of O on α-quartz SiO₂(0001), changing how the surface is ended"], "definition": "The energy of the slab with one adsorbate, less those of the relaxed clean slab and the free adsorbate, so that a negative one means binding. It has no zero-point, thermal or spin–orbit term.", "slab": "The slab was cut from the bulk crystal, with five planes of Si. Its lowest layers are held at the bulk's places, and their cut bonds are capped with OH. Its top was annealed with the learned potential PET-MAD-S 1.6, and r²SCAN+rVV10 then chose among several forms. Its cell has 35 Si, 84 O and 28 H, and one adsorbate on one side, which is 0.70 per nm².", "structures": "A value beyond DFT is from single points on r²SCAN+rVV10's lattice and structures, and not at its own minimum. The structure with the adsorbate is the lowest found in which it stays whole, from poses that learned potentials proposed. It is bonded to 1 O and 1 Si of the surface. Within the slab 1 Si–O bond opened.", "methods": {"RPA": "Exact exchange and the RPA's correlation on PBEsol's orbitals, with PAW, cutoffs of 570 eV for the orbitals and 200 eV for the response, and the DFT code's own corrections for that cutoff and for the mesh. It takes the whole slab, without spin, in a cell 20 Å high, with the Γ point, and the free adsorbate in a box, spin-polarised, with 2 unpaired electrons. rSE adds renormalised single excitations.", "CCSD(T)-corrected": "The slab's value in RPA+rSE, plus CCSD(T)'s less RPA+rSE's on the slab's atoms that lie round the adsorbate, which are cut alike from the clean slab. With H on their 14 cut bonds they make a cluster of 3 separate pieces, H12O9Si5, H4O2Si and H4OSi. CCSD(T) is MP2, extrapolated from triple- and quadruple-zeta sets with half of the counterpoise correction, plus its difference from MP2 in the smaller set, with frozen cores, frozen natural orbitals and a tolerance of 1 meV. The sets are correlation-consistent, with diffuse functions on O. The cluster's RPA is extrapolated like its MP2, and its functionals take the larger set. The free adsorbate's MP2 and CCSD(T) start from restricted open-shell orbitals.", "the functionals": "Plane-wave PAW DFT, with a dipole correction and Gaussian smearing of 0.01 eV, extrapolated to none. r²SCAN+rVV10 relaxed the slabs at a cutoff of 570 eV with the Γ point. rev-vdW-DF2, RPBE-D3, HSE06-D3 and ωB97M-V are self-consistent single points on those structures, at 510 eV (570 for ωB97M-V). D3 is the dftd3 library's, with zero damping for RPBE and Becke–Johnson damping for HSE06. The free adsorbate is in a box, at Γ. The DFT code's cutoffs are the middle of a smooth edge, and its single points have its search for lower electronic states. The slab's runs have no spin, and that with the adsorbate was tested for a magnetic state."}, "known_errors": {"beyond DFT": "This sort of face and adsorbate is unchecked against measurements. Against 14 measured energies of small molecules on hydroxylated silica, CCSD(T)-corrected erred by 0.43 eV (79%) on average, nearly all by binding too strongly, which missed our marks; r²SCAN+rVV10 erred by 0.51 eV (95%) in the same cases. All but one set a powder against the best site of one patch of glass, which is a hollow or a strained Si. In tests of convergence alone, a finer mesh or a higher response cutoff moved the RPA by 0.01 eV (1%) on average. A larger cluster moved the corrected value by 0.01 eV (1%). It also keeps the difference between RPA+rSE in plane waves and in Gaussians, which was 0.02 eV (2%) on average and 0.09 eV at most.", "the functionals": "Against 14 measured energies of small molecules on hydroxylated silica, r²SCAN+rVV10 failed our check. It missed them by 0.51 eV on average (95% of their mean), mostly binding too strongly, and changes between like cases by 0.30 eV (326%). The other methods' errors in the energies were 83% in rev-vdW-DF2, 78% in RPBE-D3, 101% in HSE06-D3 and 93% in ωB97M-V. All but one of those cases set a powder against the best site of a small patch of glass, which has deep hollows and strained Si. They leave out additions across a Si–O bond, by a rule made after the first results. On quartz, the one crystal, r²SCAN+rVV10's error was 5%. None of those adsorbates was a radical or a reactive fragment. In 76 adsorptions of molecules on silicon and, less often, its oxide and nitride, mostly weak ones, the mean differences from our values corrected to CCSD(T) were 8% (0.05 eV) for r²SCAN+rVV10, 10% for rev-vdW-DF2, 12% for ωB97M-V, 15% for RPBE-D3 and 17% for HSE06-D3. In 70 random cases, two searches that were at least as thorough as this one differed by over 0.05 eV in five (by up to 1.2 eV, or about 50%), and in a sixth only one of them found a minimum with the molecule whole. So a lower structure is missed in a few per cent or more. In 25 cases, 1.3 to 2 times the area moved the energy by 0.02 eV on average (1%), and 0.19 at most. In 27 cases on nine crystalline faces, a slab half as thick again moved it by 0.01 eV on average (1%) and 0.08 at most, but on rutile TiO₂(110) the thickness moved it by up to 0.3 eV (12%)."}, "notes": ["In r²SCAN+rVV10 the search also met a lower product of a reaction, so the whole adsorbate is at best metastable."], "adsorption_energy_eV": {"CCSD(T)-corrected": -0.94, "RPA+rSE": -1.02, "RPA": -0.73, "r²SCAN+rVV10": -1.07, "rev-vdW-DF2": -1.45, "RPBE-D3": -1.07, "HSE06-D3": -0.85, "ωB97M-V": -0.94}, "agreement": "All the methods agree on the sign.", "by_how_much_each_binds_more_than_that_CCSD(T)_value_percent": {"RPA+rSE": 9, "RPA": -22, "r²SCAN+rVV10": 14, "rev-vdW-DF2": 54, "RPBE-D3": 14, "HSE06-D3": -10, "ωB97M-V": 0}, "parts_of_RPA+rSE_eV": {"without_correlation": 2.36, "RPA_correlation": -3.09, "single_excitations": -0.29}, "the_cluster": {"adsorption_energy_on_it_alone_eV": {"r²SCAN+rVV10": -1.08, "ωB97M-V": -0.98, "Hartree–Fock": 1.65, "MP2": -1.13, "RPA": -0.71, "RPA+rSE": -0.99, "CCSD(T)": -0.91}, "the_slab's_CCSD(T)_value_with_r²SCAN+rVV10_in_place_of_RPA+rSE_eV": -0.91, "whole_counterpoise_correction_of_extrapolated_MP2_eV": 0.034, "largest_T1_diagnostic": 0.016, "structure": {"about": "In Å, with z along the outward normal. The cluster's last 14 H are its caps.", "adsorbate": ["O 0.00 0.00 0.00"], "cluster": ["Si -1.62 1.04 -3.79", "O 1.56 -0.17 -3.39", "O -0.52 1.21 -2.61", "Si 0.89 0.58 -2.15", "Si -2.85 -2.54 -1.95", "O 2.85 -3.09 -1.49", "O 1.84 1.71 -1.51", "O -1.91 -1.39 -1.31", "O 0.79 -0.67 -1.06", "Si -1.22 -1.13 0.15", "Si -1.87 3.68 -0.20", "Si 3.76 -2.71 -0.20", "Si 2.77 2.05 -0.23", "O -2.23 -0.32 1.13", "O 2.85 -1.82 0.83", "O 1.86 2.95 0.79", "H -3.19 -0.50 1.01", "H 1.89 -1.97 0.81", "H 0.92 2.72 0.84", "O -1.24 2.45 0.65", "O 3.53 0.81 0.46", "O -0.46 -2.40 0.77", "H -1.73 1.65 0.88", "H 3.14 -0.06 0.67", "H -0.78 -3.33 0.79", "H -1.35 2.01 -4.88", "H -1.57 -0.32 -4.37", "H -2.97 1.24 -3.19", "H 2.45 -0.37 -3.70", "H -2.14 -3.35 -2.97", "H -4.05 -1.95 -2.61", "H -3.29 -3.37 -0.80", "H 2.20 -3.73 -1.79", "H -2.67 3.31 -1.39", "H -0.67 4.42 -0.66", "H -2.70 4.59 0.63", "H 4.89 -1.86 -0.68", "H 4.46 -3.84 0.45", "H 3.91 2.89 -0.69"]}}, "run_times": ["r²SCAN+rVV10 and ωB97M-V on capped clusters or the free adsorbate, in a quadruple-zeta basis, in the DFT code (40 atoms): 11 s on one H200.", "r²SCAN+rVV10 and ωB97M-V on capped clusters or the free adsorbate, in a quadruple-zeta basis, in the DFT code (1 atoms): 3 s on 16 vCPUs (AMD EPYC).", "MP2 on capped clusters or the adsorbate, in triple- and quadruple-zeta bases, in the DFT code (1 atoms): 170 s on one H200.", "MP2 on capped clusters or the adsorbate, in triple- and quadruple-zeta bases, in the DFT code (1 atoms): 3 s on 16 vCPUs (AMD EPYC).", "the RPA on PBEsol's orbitals, for capped clusters or the adsorbate, in triple- and quadruple-zeta bases, in the DFT code (1 atoms): 117 s on one H200.", "the RPA on PBEsol's orbitals, for capped clusters or the adsorbate, in triple- and quadruple-zeta bases, in the DFT code (1 atoms): 3 s on 16 vCPUs (AMD EPYC).", "CCSD(T) on capped clusters or the free adsorbate, in a triple-zeta basis, in the DFT code (40 atoms): 42 s on one H100.", "CCSD(T) on capped clusters or the free adsorbate, in a triple-zeta basis, in the DFT code (1 atoms): 2 s on 16 vCPUs (AMD EPYC).", "the RPA on PBEsol's orbitals, in the DFT code, 2 runs (147 to 148 atoms): 52 to 58 s each on one H200.", "the RPA on PBEsol's orbitals, in the DFT code (1 atoms): 11 s on one H100."]}